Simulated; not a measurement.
{"fragment": "CH3CH2I", "formula": "C2H5I", "covered_by": "CH2CHCH2*, 3 in the cell, or 3.0 a nm²", "face": "Rh(111)", "about": "Part of a network of reactions for the thermal atomic layer deposition of Rh on itself. The slab was cut from the crystal at rev-vdW-DF2's lattice (a = 3.811 Å), and is 6.6 Å thick, with its lowest 50% of atoms held. In rev-vdW-DF2's tests of this slab with Cl, CO and an adatom, a finer k-mesh than the energies' moved an energy of adsorption by up to 0.01 eV (0.6%), a wider cell (where the site was the same) by 0.04 eV (2.1%), and more held layers by 0.06 eV (3.0%), where the percentages are of those energies' mean size. The clean slab has no moment in rev-vdW-DF2, but r²SCAN+rVV10 has a magnetic state that is 3 meV an atom lower, which isn't used.", "method": "Plane-wave PAW DFT in our DFT code. rev-vdW-DF2 made the structures and vibrations, from starts that learned potentials proposed, and r²SCAN+rVV10, optB88-vdW and RPBE are single points on those structures. optB88-vdW is close kin to rev-vdW-DF2, so their agreement shows little. RPBE has no dispersion, so it binds large fragments too weakly, to the slab and to each other. A star marks what is adsorbed. Energies are electronic, with no zero-point energy unless they say so. PET-MAD ran with D3 dispersion. The slab is Rh64, with its lowest 32 atoms held, in a cell of 1.01 nm² by 25 Å, with a dipole correction. Its k-mesh is 2×2 shifted for structures and 3×3 shifted for energies, which are extrapolated from a Gaussian smearing of 0.2 eV. Each energy had a search for lower electronic states. rev-vdW-DF2's also tested for a magnet, and the other methods have spin only where it found one. In a bond or a structure the slab's atoms are marked (s) and the layer's (l), and z is from the slab's highest atom under the layer alone. Atoms count as bonded within 1.22 times the sum of their covalent radii plus 0.1 Å, and hollows of different stacking aren't told apart. Wavenumbers are with the slab held still, so by the reduced mass the stretch of a bond to one of its atoms is too low, by up to about half where that atom is much the lighter. The layer is held still too, so the stretch of a heavy atom's bond to one of its light atoms can be several times too low. The layer's copies are spectators, and whatever the equation names is added to them. Every structure has that same count, which stay whole on the slab but are arranged anew, and its energy is taken against the layer alone, as its own search arranged it, which needn't be the lowest way. What is added can squeeze the spectators into the rest of a small cell, which can cost more than on a wide face at this coverage. Only a metal atom that is added, bare or in a complex, may bond to spectators, and not if one of its ligands is their like. Any other bond to one counts as another species, and so as another step. Whether such a layer would form, or last at a process's temperature, isn't tested here.", "the_layer_alone_in_rev-vdW-DF2": {"copies_by_their_bonds": {"C to 1 Rh (×3)": 3}}, "known_errors": ["Against 9 binding energies of H, O and small molecules on Ru, Rh and Ir, derived from measurements, the mean absolute error was 0.33 eV (29% of the mean size) in rev-vdW-DF2, 0.49 (43%) in r²SCAN+rVV10, 0.33 (29%) in optB88-vdW and 0.29 (25%) in RPBE. In rev-vdW-DF2, all of them were too strong. RPBE's error is mostly that of NH₃ and two alkanes, which it binds too weakly or not at all. In rev-vdW-DF2, 7 differences between them of over 0.2 eV (0.61 on average) were 25% off, and 100% had the right sign. So rev-vdW-DF2 missed our pass mark (0.2 eV and 25%, with differences under 50% off and 85% right in sign). Trends between faces are barely tested. No measured case had a halogen, a precursor or a large ligand, or was on Mo or a compound.", "That check is of clean faces. Among spectators only two values were checked, water's binding among O on Ru and CO's barrier to burning among O on Rh (with 0.44 of a layer, against the measured 0.5), and the mean absolute error was 0.18 eV (20% of the mean size) in rev-vdW-DF2, 0.33 (37%) in r²SCAN+rVV10, 0.18 (21%) in optB88-vdW and 0.27 (30%) in RPBE. These are too few for a pass.", "A lower arrangement may exist. A fragment that is no step's reactant has seldom had such a start.", "Of 161 random states and tops on covered faces, a search twice as long from another seed found one lower by over 0.1 eV for 29 (18%), by 1.12 eV at most, and only a higher one for 25. It found one for 1 of the 2 that had none.", "In 14 random cases with no spin in the narrower cells, VASP's r²SCAN+rVV10 gave the saddles' heights over their two ends within 0.008 eV of this program's on average (1.0% of their mean size), and 0.04 eV at worst."], "search": "The learned potential PET-MAD relaxed 72 starts, and then 32 changes to the lowest. Another learned potential relaxed the lowest again. DFT relaxed 5 of the proposed structures.", "reaction": "CH3CH2I(g) → CH3CH2I*", "its_energy_eV": {"covered": {"rev-vdW-DF2": -0.98, "r²SCAN+rVV10": -1.18, "optB88-vdW": -1.0, "RPBE": 0.31, "range": "1.49 eV, 172% of their mean size (0.20 eV without RPBE)", "signs": "differ, but only by RPBE's"}, "clean": {"rev-vdW-DF2": -1.34, "r²SCAN+rVV10": -1.57, "optB88-vdW": -1.32, "RPBE": -0.32}}, "rise_from_the_clean_face_eV": {"rev-vdW-DF2": 0.36, "r²SCAN+rVV10": 0.39, "optB88-vdW": 0.32, "RPBE": 0.63, "range": "0.31 eV, 73% of their mean size (0.07 eV without RPBE)", "signs": "agree"}, "in_rev-vdW-DF2": {"bonded": "I to 3 Rh", "bonded_on_the_clean_face": "I to 3 Rh", "bonds_to_the_slab_Å": {"I8–Rh(s)": [2.66, 2.77, 2.88]}, "own_bonds_Å": {"C1–H2": 1.1, "C1–H3": 1.1, "C1–H4": 1.1, "C1–C5": 1.5, "C5–H6": 1.1, "C5–H7": 1.1, "C5–I8": 2.32}, "bader_charge_e": 0.11, "bader_charges_e": {"C1": 0.03, "H2": 0.01, "H3": 0.01, "H4": 0.0, "C5": -0.14, "H6": 0.03, "H7": 0.03, "I8": 0.14}, "work_function_eV": {"the_layer_alone": 4.13, "with_it": 3.73}, "wavenumbers_cm-1": "47 52 53 71 90 101 193 209 349 679 874 909 1018 1088 1192 1356 1414 1432 1438 2918 2973 2992 3008 3065", "to_the_nearest_spectators_Å": ["H6–H(l) 2.07", "H2–H(l) 2.26", "I8–H(l) 3.19"], "structure_Å": "C1 0.00 0.00 4.69; H2 0.94 -0.41 4.29; H3 -0.40 -0.73 5.41; H4 0.24 0.91 5.26; C5 -1.01 0.26 3.60; H6 -1.20 -0.58 2.93; H7 -1.95 0.72 3.94; I8 -0.23 1.85 2.10; Rh(s) -1.48 1.20 -0.15; Rh(s) 1.25 1.20 -0.16; Rh(s) -0.13 3.57 -0.21; H(l) -1.86 -2.45 2.34; H(l) 2.18 -0.60 2.42; H(l) 2.90 1.36 2.51"}, "run_times": ["a search for a fragment's layers with the learned potential PET-MAD (136 atoms): 3,012 s on 16 vCPUs (AMD EPYC).", "anneals by molecular dynamics, and relaxations with a learned potential, and not DFT (88 atoms): 107 s on one shared H100.", "relaxations with a learned potential, and not DFT, 2 runs (88 to 96 atoms): 1 s each on one shared H100.", "rev-vdW-DF2 relaxation of a slab in our DFT code, 10 runs (88 to 96 atoms): 71 to 320 s each on 16 vCPUs (AMD EPYC).", "rev-vdW-DF2 single point on a slab in our DFT code, with a search for lower electronic states, 3 runs (88 to 96 atoms): 38 to 322 s each on 16 vCPUs (AMD EPYC).", "a search for a fragment's poses with the learned potential PET-MAD (72 atoms): 374 s on 16 vCPUs (AMD EPYC).", "a search for a fragment's poses among spectators with the learned potential PET-MAD (96 atoms): 553 s on 16 vCPUs (Intel Xeon).", "r²SCAN+rVV10 single point on a slab in our DFT code, with a search for lower electronic states, 2 runs (88 to 96 atoms): 129 to 148 s each on 16 vCPUs (AMD EPYC).", "optB88-vdW single point on a slab in our DFT code, with a search for lower electronic states, 2 runs (88 to 96 atoms): 55 to 94 s each on 16 vCPUs (AMD EPYC).", "RPBE single point on a slab in our DFT code, with a search for lower electronic states, 2 runs (88 to 96 atoms): 44 to 74 s each on 16 vCPUs (AMD EPYC).", "rev-vdW-DF2 force constants of an adsorbate by finite differences in our DFT code, 2 runs (96 atoms): 409 to 1,056 s each on 16 vCPUs (AMD EPYC, Intel Xeon)."]}